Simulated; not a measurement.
{"formula": "Ge3N4", "space_group": "P31c", "property": "Bader charges", "method": {"name": "r²SCAN, with Bader's analysis of the density", "program": "our DFT code", "known_error": "In our tests on over 100 crystals, our DFT code's and VASP's mean charges of an element differed by 0.01 e in the median, and by about 0.3 e at most, in perchlorates, where our DFT code's match a calculation with all the electrons."}, "notes": ["A Bader charge is not an oxidation state: in a salt it's usually smaller, and in an alloy it also counts how the atoms share the space.", "Our own script averages the atoms' charges, and gives any maximum of the density on a bond between two like atoms of a non-metal or metalloid to those atoms.", "The remaining notes are on the crystal's structure and ground state.", "The gap in r²SCAN is typically 20 to 30% too narrow, by our tests."], "values": {"mean_charges_e": {"Ge": 2.2, "N": -1.65}, "mean_basin_volumes_Å3": {"Ge": 8.5, "N": 15.2}}, "structure": {"cell": {"a": 8.215, "c": 5.939}, "sites": [["Ge", "6c", 0.0823, 0.5115, 0], ["Ge", "6c", 0.0859, 0.8326, 0.2963], ["N", "2a", 0, 0, 0.2971], ["N", "2b", "1/3", "2/3", 0.9391], ["N", "6c", 0.0032, 0.6835, 0.0427], ["N", "6c", 0.0447, 0.3885, 0.2722]], "relaxed_in": "r²SCAN", "starting_structure": "a calculated one from the Materials Project"}, "ground_state": {"method": "r²SCAN", "program": "our DFT code", "energy_above_hull_meV_per_atom": 0, "magnetic_order": "none"}, "run_times": {"this_property": ["Our DFT code, r²SCAN single point with Bader charges (28 atoms, 175 k-points): 12 s on 16 vCPUs (AMD EPYC)."]}}